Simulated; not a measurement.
{"fragment": "Mo((CH3)3CNH2)(NH2)", "formula": "MoC4H13N2", "face": "β-Mo₂N(001)", "about": "Part of a network of reactions for the thermal atomic layer deposition of Mo2N on itself. The slab was cut from the crystal at rev-vdW-DF2's lattice (a = 4.244, c = 7.987 Å), and is 10.3 Å thick, with its lowest 67% of atoms held and Mo and N outermost. In rev-vdW-DF2 it had the lowest surface energy of 12 endings with the film's own formula, of 8 low-index faces that aren't polar, each in its smallest cell. In rev-vdW-DF2's tests of this slab with Cl, CO and an adatom, a finer k-mesh than the energies' moved an energy of adsorption by up to 0.03 eV (1.3%), a wider cell (where the site was the same) by 0.01 eV (0.4%), and more held layers by 0.01 eV (0.6%), where the percentages are of those energies' mean size. In rev-vdW-DF2 3.5% of the bulk crystal's phonon modes are imaginary, down to 125i cm⁻¹, so it may distort, though this slab didn't. By that functional's static energies this ending would take up more N wherever the film is stable, so a lone fragment here binds to a face that would probably be partly covered. Vibrations are taken on a rigid slab, so by the reduced mass the stretch of a bond to one of its N, other than H's, can be a quarter or more too low. The film is taken to be this form of the crystal, though it may grow in another, or be amorphous.", "method": "Plane-wave PAW DFT. rev-vdW-DF2 made the structures and vibrations, from starts that learned potentials proposed, and r²SCAN+rVV10, optB88-vdW and RPBE are single points on those structures. optB88-vdW is close kin to rev-vdW-DF2, so their agreement shows little, and RPBE has no dispersion, so it binds large fragments too weakly. A star marks what is adsorbed. Each fragment is alone in its cell on a clean face, where a film that grows is crowded and rough. Energies are electronic, with no zero-point energy unless they say so. The slab is Mo72N36, with its lowest 72 atoms held, in a cell of 1.08 nm² by 30 Å, with a dipole correction. Its k-mesh is 2×2 shifted for structures and 3×3 shifted for energies, which are extrapolated from a Gaussian smearing of 0.2 eV. Each energy had a search for lower electronic states. rev-vdW-DF2's also tested for a magnet, and the other methods have spin only where it found one. Free molecules and solids were relaxed in rev-vdW-DF2 too, in cells and meshes of their own, and each method has one cutoff for them and the slab. Atoms count as bonded within 1.22 times the sum of their covalent radii plus 0.1 Å, and hollows of different stacking aren't told apart. Wavenumbers are with the slab held still, so by the reduced mass the stretch of a bond to one of its atoms is too low, by up to about half where that atom is much the lighter.", "search": "The learned potential PET-MAD relaxed 112 starts, which were made by docking it at random sites. It then tried 96 changes to the lowest. Another learned potential relaxed 144 more starts. DFT relaxed 5 of the proposed structures.", "known_errors": ["Against 9 binding energies of H, O and small molecules on Ru, Rh and Ir, derived from measurements, the mean absolute error was 0.33 eV (29% of the mean size) in rev-vdW-DF2, 0.49 (43%) in r²SCAN+rVV10, 0.33 (29%) in optB88-vdW and 0.29 (25%) in RPBE. In rev-vdW-DF2, all of them were too strong. RPBE's error is mostly that of NH₃ and two alkanes, which it binds too weakly or not at all. In rev-vdW-DF2, 7 differences between them of over 0.2 eV (0.61 on average) were 25% off, and 100% had the right sign. So rev-vdW-DF2 missed our pass mark (0.2 eV and 25%, with differences under 50% off and 85% right in sign). Trends between faces are barely tested. No measured case had a halogen, a precursor or a large ligand, or was on Mo or a compound.", "In all 26 whole reactions that were checked against tabulated enthalpies (of metal halides, carbonyls and RuO₄), all four methods put the way from the gaseous precursor to the film too far uphill, by a mean 1.6 to 1.9 eV a molecule (47% to 57% of the mean size). Their spread doesn't show this error, and how it's shared among the steps is unknown.", "A random 75 early fragments were searched again, about three times as hard and from another seed. In rev-vdW-DF2 that found a state over 0.1 eV lower (3% of a mean formation energy) in 6 of them, by at most 0.8 eV. The larger ones among them had had about 50 to 65 starts on PET-MAD, where later ones have 112."], "formation_energy_eV": {"reaction": "Mo(solid) + 4 CH4(g) + 2 NH3(g) → Mo((CH3)3CNH2)(NH2)* + 4.5 H2(g)", "rev-vdW-DF2": 1.5, "r²SCAN+rVV10": 1.75, "optB88-vdW": 1.29, "RPBE": 3.59, "range": "2.30 eV, 113% of their mean size (0.46 eV without RPBE)", "signs": "agree"}, "in_rev-vdW-DF2": {"bonded": "Mo to 4 Mo; N to 1 Mo", "bonds_to_the_slab_Å": {"Mo1–Mo(s)": [2.27, 2.67, 3.0, 3.28], "N18–Mo(s)": [2.16]}, "own_bonds_Å": {"C2–C6": 1.53, "C6–C7": 1.53, "C6–C11": 1.53, "Mo1–N15": 2.23, "C6–N15": 1.5, "Mo1–N18": 2.09}, "bader_charge_e": 0.07, "bader_charges_e": {"Mo1": 0.56, "C2": 0.02, "C6": 0.32, "C7": 0.02, "C11": 0.01, "N15": -1.05, "N18": -1.2}, "work_function_eV": {"clean": 4.15, "with_it": 2.88}, "d_band_centre_of_the_bonded_atoms_when_clean_eV": -0.3, "largest_move_of_a_slab_atom_Å": 0.21, "wavenumbers_cm-1": "35 40 48 97 104 110 123 195 223 224 238 276 280 329 363 401 405 431 491 523 569 606 697 725 733 877 908 915 935 986 1001 1083 1096 1190 1241 1294 1352 1356 1382 1419 1424 1429 1443 1454 1459 1470 1540 2921 2931 2936 2986 2992 2998 3002 3010 3018 3198 3297 3300 3393", "poses_and_their_eV_above_it_on_the_structures_mesh": [["Mo to 4 Mo; N to 1 Mo", 0.0], ["Mo to 4 Mo; N to 1 Mo", 0.1], ["Mo to 4 Mo; N to 1 Mo", 0.11]], "structure_Å": "Mo1 0.00 0.00 1.61; C2 0.83 -0.71 5.10; H3 1.08 0.32 5.41; H4 -0.19 -0.70 4.67; H5 0.82 -1.34 6.00; C6 1.83 -1.25 4.08; C7 3.25 -1.24 4.66; H8 3.55 -0.23 4.98; H9 3.98 -1.60 3.92; H10 3.31 -1.90 5.54; C11 1.45 -2.65 3.63; H12 0.44 -2.67 3.19; H13 1.47 -3.34 4.49; H14 2.14 -3.03 2.86; N15 1.80 -0.33 2.89; H16 2.11 0.61 3.18; H17 2.50 -0.63 2.19; N18 -1.81 0.99 1.93; H19 -1.68 1.91 2.38; H20 -2.58 0.50 2.40; Mo(s) 0.84 1.16 -0.15; Mo(s) -2.05 -1.73 -0.27; Mo(s) -2.10 1.15 -0.21; Mo(s) 0.76 -1.78 -0.24"}, "run_times": ["a search for a fragment's poses with the learned potential PET-MAD (128 atoms): 1,140 s on 16 vCPUs (AMD EPYC).", "relaxations with a learned potential, and not DFT (128 atoms): 33 s on one shared H100.", "rev-vdW-DF2 relaxation of a slab, 6 runs (108 to 128 atoms): 56 to 1,568 s each on 16 vCPUs (AMD EPYC, Intel Xeon).", "rev-vdW-DF2 single point on a slab, with a search for lower electronic states, 3 runs (108 to 128 atoms): 44 to 1,876 s each on 16 vCPUs (AMD EPYC, Intel Xeon).", "r²SCAN+rVV10 single point on a slab, with a search for lower electronic states, 2 runs (108 to 128 atoms): 206 to 353 s each on 16 vCPUs (AMD EPYC).", "optB88-vdW single point on a slab, with a search for lower electronic states, 2 runs (108 to 128 atoms): 107 to 144 s each on 16 vCPUs (AMD EPYC, Intel Xeon).", "RPBE single point on a slab, with a search for lower electronic states, 2 runs (108 to 128 atoms): 61 to 77 s each on 16 vCPUs (AMD EPYC).", "rev-vdW-DF2 force constants of an adsorbate by finite differences in the DFT code, 4 runs (128 atoms): 786 to 2,931 s each on 16 vCPUs (AMD EPYC, Intel Xeon)."]}